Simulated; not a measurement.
{"formula": "Ba4P", "space_group": "Fdd2", "property": "magnetic moments under pressure", "method": {"name": "r²SCAN+rVV10, from cells of slightly less and more volume with the shape and atoms relaxed, at 0 K", "program": "dft", "known_error": "In our tests of r²SCAN on three strongly magnetic metals, the net moment's fall with pressure was within 12% of the measured one in two of them, but three times too small in YFe₂, and in 29 crystals whose d ln m/d ln V was 1 or more, another meta-GGA found no magnetic order in half, and typically differed by a factor of two in the rest."}, "caution": "The crystal's structure or ground state is in some doubt; see the notes after the results.", "values": {"log_moment_slope_with_log_volume": -0.54, "hydrostatic_bulk_modulus_GPa": 13.1}, "structure": {"cell": {"a": 15.191, "b": 15.409, "c": 9.171}, "sites": [["Ba", "16b", 0.1228, 0.0892, 0], ["Ba", "16b", 0.1184, 0.0882, 0.4862], ["P", "8a", 0, 0, 0.2279]], "relaxed_in": "r²SCAN+rVV10", "starting_structure": "a calculated one from the Alexandria database"}, "ground_state": {"method": "r²SCAN+rVV10", "program": "dft", "energy_above_hull_meV_per_atom": 43, "magnetic_order": "ferromagnetic", "kind_of_order_is_decided_in_this_method": false}, "notes_on_the_results": {"notes": ["With 2% less and more volume (steps of 0.02 in ln V), and the shape and atoms relaxed, in the same magnetic order, the pressure changes by +0.27 and −0.25 GPa, which is a bulk modulus of 13.1 GPa. Each 1% of volume changes a by 0.32%, b by 0.31% and c by 0.36%.", "The integral of the spin density's size, which is 0.46 μB per atom, changes by +1.05% when squeezed and by −1.10% when stretched, so d ln m/d ln V is −0.54. The net moment changes by −0.003 and +0.002 μB per formula unit.", "The remaining notes are on the crystal's structure and ground state.", "DFT often gives a metal weak moments that the real one lacks, so this one's may not be real."]}, "run_times": {"this_property": ["r²SCAN+rVV10 relaxation in a fixed cell, 8 runs (10 atoms, 6×6×6 k-mesh, spin-polarised): from 73 s (1 step) to 2.2 min (4 steps) on 16 vCPUs (AMD EPYC), summing to 13 min."]}}